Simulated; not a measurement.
{"material": "P4₂/mnm IrO₂(110) on I4/mmm WSi₂(001)", "family": "joints between two conductors", "design": {"substrate": "WSi2", "film": "IrO2", "fit": 1}, "method": "One abrupt interface between two stoichiometric slabs in vacuum, at 0 K, with the film strained to the substrate. Indices are on the axes of each space group's standard setting. Each crystal was relaxed beforehand in r²SCAN+rVV10 in VASP. The learned potential PET-MAD ranked its faces and endings, and with D3 chose the arrangement, and but for magnetic metals and some other magnets set the film's thinning and inner displacements and each slab's far face, which DFT holds as they are. r²SCAN+rVV10 in our DFT code (PAW, 480 eV, dipole correction) relaxed up to 6 Å on each side of the interface, and the same atoms of each slab alone, for up to three pairs of endings. The values are those of the pair with the highest work of separation less the cost of its two cuts, which is the potential's less what the bare slabs gain in DFT.", "check_against_measurements": {"summary": "The works were compared with published values for 30 pairs. The 6 pairs of solid elements, whose values rest on estimated surface energies, were 0.27 J/m² off (root mean square), but the 24 of a metal on a carbide, nitride or boride, mostly measured as liquid drops and then raised by 28% (the median by which the solid metals' calculated surface energies exceed their liquids' measured surface tensions), were 1.3 J/m² too high on average, and their differences hardly beat predicting none (1.15 against 1.26 J/m²). The work functions of 41 faces, nearly all of elements, were 0.31 eV off, and 0.11 eV too low on average. Works between other compounds, and the distance, are unchecked. About a fifth of the library was added after this comparison: most of its magnets, ordered alloys and semimetals, every crystal of over 24 atoms, and those with Pr, Nd or a noble gas.", "properties": {"work of separation": {"bar": "missed, with an error in a change of 1.18 J/m², against a bar of 0.45 and 1.44 for predicting no change", "least_change_taken_as_resolved": "1.45 J/m²"}, "contact potential": {"bar": "missed, with an error in a change of 0.41 eV, against a bar of 0.30 and 0.82 for predicting no change", "least_change_taken_as_resolved": "0.45 eV"}}}, "warnings": ["Nothing tests how far the two crystals would react in time, or whether this interface could be grown. Other faces, endings or oxygen contents can give very different values."], "substrate": {"formula": "WSi2", "space_group": "I4/mmm", "lattice_lengths_A": [3.204, 3.204, 7.795], "face": "(001)", "cells_in_the_ending": 1, "outer_planes_before_relaxing": "Si, W at 1.3 Å, Si at 2.6 Å", "on_the_relaxed_bare_face": "each element's outermost atom lies at a depth of 0.0 Å for Si and 1.2 Å for W", "bare_work_function_eV": 4.59}, "film": {"formula": "IrO2", "space_group": "P4_2/mnm", "lattice_lengths_A": [4.47, 4.47, 3.159], "face": "(110)", "cells_in_the_ending": 1, "outer_planes_before_relaxing": "O, Ir₂O₂ at 1.2 Å, O at 2.4 Å", "on_the_relaxed_bare_face": "each element's outermost atom lies at a depth of 0.0 Å for O and 1.2 Å for Ir", "note": "The lattice lengths are the unstrained crystal's, and the bare levels the strained film's.", "bare_work_function_eV": 6.08}, "fit": "1 cell of IrO₂(110) on 2 of WSi₂(001), with [001] along [100], in 20.5 Å² and 42 atoms; the film is strained by +1.4% and +1.4% in the plane and −0.4% along its normal", "values": {"work_of_separation_J_per_m2": 4.2, "shortest_distance_across_A": 1.64, "contact_potential_eV": 1.49}, "standard_errors": {}, "definitions": {"work_of_separation_J_per_m2": "The energy to part the interface into two relaxed slabs, with the film still strained.", "shortest_distance_across_A": "The shortest distance between an atom of the substrate and one of the film.", "contact_potential_eV": "The film's work function less the substrate's, on the bare faces that join."}, "search": ["the learned potential PET-MAD, with D3's dispersion, relaxed 32 placings, and has a work of separation of 4.03 J/m² for this one", "WSi₂ ends, before relaxing and in one cell of its face, in Si, W at 1.3 Å, Si at 2.6 Å", "IrO₂ ends, before relaxing and in one cell of its face, in O, Ir₂O₂ at 1.2 Å, O at 2.4 Å"], "other_endings": [], "bonding": "shortest distance across 1.64 Å (O–Si, the film's atom first); contacts within 1.17 times their covalent radii and 0.7 Å of both atoms' shortest: O–Si 4.9 per nm² at 1.64 Å, Ir–Si 4.9 per nm² at 2.37 Å", "structure": {"cell_A": [[3.204, 0.0, 0.0], [0.0, 6.407, 0.0], [0.0, 0.0, 38.4]], "symbols": "Si W Si Si W Si Si W Si Si W Si Si W Si Si W Si O Ir Ir O O O O Ir Ir O O O O Ir Ir O O O O Ir Ir O O O", "substrate_atoms": 18, "positions_from_the_learned_potential_A": [[1.61, 1.6, 7.35], [0.0, 6.41, 8.63], [1.61, 1.6, 9.88], [0.0, 6.41, 11.18], [1.6, 1.6, 12.47], [0.0, 0.01, 13.78], [1.61, 1.6, 15.13], [0.0, 0.01, 16.33], [1.61, 1.6, 17.85], [1.61, 4.8, 7.35], [0.0, 3.2, 8.63], [1.61, 4.8, 9.88], [0.0, 3.2, 11.18], [1.6, 4.81, 12.47], [0.0, 3.19, 13.78], [1.6, 4.8, 15.06], [0.0, 3.19, 16.33], [1.6, 4.81, 17.59], [1.6, 1.61, 31.05], [1.6, 4.81, 29.83], [0.0, 1.61, 29.92], [0.0, 6.03, 29.96], [0.0, 3.6, 29.96], [1.6, 1.61, 28.68], [1.6, 4.8, 27.92], [1.6, 1.6, 26.74], [0.0, 4.8, 26.74], [0.0, 2.83, 26.74], [0.0, 0.38, 26.74], [1.6, 4.8, 25.53], [1.6, 1.61, 24.78], [1.61, 4.81, 23.58], [0.0, 1.61, 23.56], [0.0, 6.03, 23.58], [0.0, 3.58, 23.58], [1.6, 1.6, 22.36], [1.61, 4.81, 21.64], [1.61, 1.6, 20.23], [0.01, 4.81, 20.46], [0.01, 2.83, 20.29], [0.01, 0.38, 20.29], [1.61, 4.8, 19.23]], "relaxed_positions_A": [[1.61, 1.6, 7.35], [0.0, 6.41, 8.63], [1.61, 1.6, 9.88], [0.0, 6.41, 11.18], [1.6, 1.6, 12.47], [0.0, 0.01, 13.78], [1.6, 1.6, 15.12], [0.0, 0.0, 16.34], [1.6, 1.6, 17.84], [1.61, 4.8, 7.35], [0.0, 3.2, 8.63], [1.61, 4.8, 9.88], [0.0, 3.2, 11.18], [1.6, 4.81, 12.47], [0.0, 3.19, 13.78], [1.6, 4.81, 15.06], [0.0, 3.2, 16.34], [1.6, 4.81, 17.57], [1.6, 1.61, 31.0], [1.6, 4.81, 29.78], [0.0, 1.61, 29.87], [0.0, 6.03, 29.91], [0.0, 3.6, 29.9], [1.6, 1.6, 28.63], [1.6, 4.79, 27.87], [1.6, 1.6, 26.69], [0.0, 4.8, 26.68], [0.0, 2.82, 26.69], [0.0, 0.37, 26.69], [1.6, 4.8, 25.48], [1.6, 1.6, 24.72], [1.6, 4.81, 23.54], [0.0, 1.6, 23.52], [0.0, 6.03, 23.54], [0.0, 3.58, 23.54], [1.6, 1.6, 22.34], [1.6, 4.81, 21.61], [1.6, 1.6, 20.21], [0.0, 4.81, 20.44], [0.0, 2.83, 20.31], [0.0, 0.37, 20.31], [1.6, 4.81, 19.21]], "largest_force_eV_per_A": 0.016}, "run_times": ["structure search with the learned potential PET-MAD and D3 (42 atoms): 140 s on 16 vCPUs (Intel Xeon).", "r²SCAN+rVV10 relaxation of a slab in our DFT code, 3 runs (18 to 42 atoms): 45 to 148 s each on 16 vCPUs (Intel Xeon).", "r²SCAN+rVV10 single point of a slab in our DFT code, 3 runs (18 to 42 atoms): 20 to 95 s each on 16 vCPUs (Intel Xeon)."]}